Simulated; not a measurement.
{"title": "the first reaction of F₂ near the Si–Ge back bond of (*Ge)₂(*SiF)SiF, on Si(100)-(2×1), with one F on each dimer atom", "sort": "an etchant's first reaction at a bond", "process": "chemical etching, by neutral molecules or atoms in a vacuum, with no ions, light or solvent", "equation": "the surface + F₂(g) → F (on a further Si46 and a further Si51) + F (on a further Si46), with the surface's Si46–Si51 parted", "notation": "A star marks an atom that is bound to the rest of the solid, a dot a dangling bond, and (g) one molecule or atom in the gas.", "surface": "Si(100)-(2×1), with one F on each dimer atom. Ge took the place of two of the Si atoms that bind the reacting atom to the solid.", "molecules": ["F₂, fluorine"], "method": {"slab": "The slab was cut from the bulk crystal, with 7 atomic layers and an H-capped back. The lowest 2 layers and their H are held. For this record DFT relaxed all but the 32 held atoms of the slab's 80 (Ge₂Si₅₄H₁₆F₈), in a periodic cell of 10.87 by 10.87 Å at 90° (1.18 nm²) that is 27.5 Å high. The cell's sides and the held atoms' places were set beforehand, with our DFT code, another plane-wave PAW code.", "dft": "Plane-wave PAW DFT in VASP 6.6.1, with a cutoff of 500 eV, a 2×2 mesh of k-points shifted from Γ by 0.5 and 0.5 of a step, Gaussian smearing of 0.01 eV and a dipole correction. Each gas is one molecule in a box, at the same cutoff. The PAW datasets are VASP's F_GW_new, Ge_d, H_GW and Si, whose projectors are applied in real space on slabs. Structures were converged on r²SCAN+rVV10's own forces, to 0.03 eV/Å unless a doubt says otherwise, by our optimiser, in which a learned potential only chooses the next point. Each energy is then a single point from a fresh start, with its total moment held at a whole number. Where a closed shell on a slab had orbitals that polarise easily, or a narrow gap, a start with opposed moments was tried too, and a triplet if that won, if the gap was narrow or, in r²SCAN+rVV10, if one atom had filled and empty levels close together. A molecule with a small gap was tried at other total moments. Other methods began from r²SCAN+rVV10's moments, and on a slab kept an open shell's total. The lowest state is given, and that search can miss a lower one. The values in HSE06-D3(BJ), rev-vdW-DF2 and RPBE are such single points on r²SCAN+rVV10's structures, and not those methods' own minima or saddles. RPBE has no dispersion term, so can put a state that dispersion binds, as it does a large adsorbed molecule, far too high. Short launches in RPBE start each run, seed its spins, and print the charges of r²SCAN+rVV10's orbitals, which they then hold still. Their energies and forces, of which VASP can warn, aren't used. HSE06's exact exchange is on VASP's coarser grid (PRECFOCK = Fast), which by an estimate puts about 1% of such cases off by 0.02 to 0.05 eV, or over 10% of a small value.", "search": "Paths were searched with the potential PET-MAD (PET-MAD-S 1.6, learned from r²SCAN without spin), with D3(BJ) added. From 5 choices of reacting atoms it relaxed 80 poses with the bonds half made, tried to climb from 16 of them to saddles, and drove the bonds from 10 other starts, and found 10 paths, repeats included. The choices were of these sorts: end on; side on. 3 of the lowest paths were then tried in DFT. The record gives one that runs downhill from the gas if there is one, and otherwise the lowest, preferring those without side reactions. A lower path, or another reaction altogether, may exist. Any barrier between the gas and the path's start wasn't searched for in DFT. Beside those counts, a second search from 40 new starts, with another learned potential, offered DFT no further path. Paths that begin after some other reaction were refused.", "zero_point_terms": "They are harmonic, from the vibrations of 10 atoms at and around the reacting bonds, with all the others held. DFT's are from central differences of 0.03 Å, which soften the turning of an X–H, so that a free H₂'s or HF's reads up to about 200i cm⁻¹. "}, "known_errors": ["Where 17 saddles from the same search were set against experiments, mostly for small molecules on silicon and metals, r²SCAN+rVV10's energy from the gas was off by 0.38 eV on average (70% of their mean size), and too low in 16. Against seven measured activation energies of eliminations from silanes, halodisilanes and germanes in the gas, r²SCAN+rVV10 with zero-point terms was off by 0.18 eV on average (8%), and missed our mark on the changes between like reactions (0.28 eV off, or about 100% of their mean size). On those molecules ωB97M-V (7%) and CCSD(T) (5%) met our marks. The highest step of one atom's removal didn't predict the measured activation energies of eight whole etches of Si and SiO₂, and missed our mark. Three of those, all by halogens or their atoms, had a stage for which no path to a stable product was found, and the other five were off by 0.8 eV on average (about 80%). These checks, and any counts of repeated searches, are from calculations in our DFT code, another code. The quickest 26 of 28 steps that were searched afresh in both codes had the same sort of outcome, though in one a search found only a part of the path. Their r²SCAN+rVV10 barriers and other energies differed by a mean 0.018 eV (under 2%), and by at most 0.05 eV but for two reaction energies (0.13 and 0.28 eV), whose searches probably found different products. The other 2 weren't compared.", "In a random 44 steps with a whole barrier, a harder search from another seed moved that by a mean 0.04 eV (3%), and lowered no highest saddle by over 0.05 eV, but in two it found only a barrier 0.3 or 0.5 eV (5 or 48%) higher. Of eight with a partial or stray path, it lowered one by 1.05 eV (75% of those barriers' mean). Of 11 with no barrier, it gave a saddle in one. ", "Energies are electronic ones, extrapolated to no smearing, with no zero-point, thermal or entropy terms and no spin–orbit coupling. They hold for this slab and coverage, and the slab's size wasn't varied for this case.", "Only this bond was searched, so the etchant may react more easily at another. "], "doubts": ["Some of these results are doubtful; see the notes after them."], "reacting_bonds": {"mechanism_searched": "A search for the cleavage of just this bond found no path from the whole etchant and surface. So this one asked only for one F–F bond's parting beside it, and the equation tells what followed.", "how_the_search_began": "side on", "bonds_to_break": ["F81–F82"], "pairs_that_the_search_drew_together": ["Si49–F81", "Ge41–F82"], "bonds_free_to_break_or_stay": ["Si49–Ge41"]}, "outcome": "No barrier was found along this path. DFT followed it downhill to the reacted state. It starts 0.19 eV below the reactants apart, with the gas's nearest atom 2.3 Å from one of the surface's. That took a rough scan of the bonds' lengths out of a shallow minimum, which rose by no more than 0.01 eV.", "values": [{"quantity": "barrier from the path's start to its end", "definition": "No saddle was found, in r²SCAN+rVV10. The other methods didn't test that.", "eV": {"r²SCAN+rVV10": 0.0}}, {"quantity": "adsorption energy", "definition": "The energy of the path's start less that of the reactants apart. It's negative where the gas binds, before it reacts. Only places near the reacting sites were searched.", "eV": {"r²SCAN+rVV10": -0.19, "HSE06-D3(BJ)": 0.01, "rev-vdW-DF2": -0.11, "RPBE": 0.26}, "agreement": "The slab's 3 methods with dispersion lie on both sides of zero, and span 0.20 eV, or 105% of r²SCAN+rVV10's value. RPBE, without dispersion, has the opposite sign to r²SCAN+rVV10.", "zero_point_term_to_add_eV": {"r²SCAN+rVV10": 0.03}}, {"quantity": "reaction energy", "definition": "The energy of the path's end less that of the reactants apart. It's negative where the step releases energy. The product is the minimum in which this path ends, and may not be the lowest.", "eV": {"r²SCAN+rVV10": -6.14, "HSE06-D3(BJ)": -5.81, "rev-vdW-DF2": -5.78, "RPBE": -5.03}, "agreement": "The slab's 3 methods with dispersion agree on the sign, and span 0.36 eV, or 6% of r²SCAN+rVV10's value. RPBE, without dispersion, has the same sign as r²SCAN+rVV10.", "zero_point_term_to_add_eV": {"r²SCAN+rVV10": 0.06}}], "notes": ["DFT's first path had no barrier, and ended on the surface, before anything left, at -6.14 eV from the reactants apart in r²SCAN+rVV10. It then tried the proposed paths whose products the potential put lower. That gave a path whose saddles and end reach -0.15 eV, and whose end, which may be no minimum or may have reacted further, lies at -6.90 eV. It was less sound or not clearly better, so this record gives the first. The first's end lies at -6.14 eV."], "states": {"about": "All of these are r²SCAN+rVV10's, unless a key names another method. An atom's number is its place in the cell, and a bonded neighbour is any atom within about 1.3 times the sum of the covalent radii, which at a saddle can be a mere contact. Energies count from the surface before the step, with any arriving gas far away. A slab's gap and edges are those of the whole thin slab at its k-points, surface states and underside included, so they aren't the material's own. Those points omit Γ, so they can overstate even the slab's gap, and serve only to compare states. Where a molecule has no bound empty level, its LUMO is a state of its box. The dipole is the whole cell's, and is positive where its positive end is on top. Bader's charges are left out where their basins were doubtful, and on a slab with covalent bonds between like atoms, where their signs can mislead. Hirshfeld's are on another scale, and are usually several times smaller. ", "in_order": [{"state": "the surface before the step", "is": "a minimum", "lengths_Å": {"Si49–Ge41": 2.38}, "bonded_neighbours_Å": {"Ge41": "Si49 2.38, Si50 2.38, Si34 2.40, Si37 2.40", "Si49": "F73 1.60, Ge41 2.38, Ge48 2.38, Si52 2.42"}, "hirshfeld_charges_e": {"Ge41": -0.03, "Si49": 0.2}, "gap_eV": {"r²SCAN+rVV10": 1.43, "HSE06-D3(BJ)": 1.88}, "band_edges_from_the_vacuum_eV": {"r²SCAN+rVV10": {"highest_filled": -6.72, "lowest_empty": -5.29}, "HSE06-D3(BJ)": {"highest_filled": -7.06, "lowest_empty": -5.18}}, "dipole_e_Å": -1.01}, {"state": "the arriving gas", "is": "a molecule of F₂", "lengths_Å": {"F81–F82": 1.4}, "bonded_neighbours_Å": {"F81": "F82 1.40", "F82": "F81 1.40"}, "hirshfeld_charges_e": {"F81": 0.0, "F82": 0.0}, "homo_lumo_gap_eV": {"r²SCAN+rVV10": 4.66, "HSE06-D3(BJ)": 7.13}}, {"state": "the path's start", "is": "a minimum", "energy_eV": -0.19, "lengths_Å": {"F81–F82": 1.41, "Si49–F81": 3.21, "Ge41–F82": 3.88, "Si49–Ge41": 2.39}, "bonded_neighbours_Å": {"Ge41": "Si50 2.38, Si49 2.39, Si34 2.41, Si37 2.41", "Si49": "F73 1.61, Ge48 2.38, Ge41 2.39, Si52 2.40", "F81": "F82 1.41", "F82": "F81 1.41"}, "hirshfeld_charges_e": {"Ge41": -0.03, "Si49": 0.2, "F81": 0.02, "F82": 0.02}, "gap_eV": {"r²SCAN+rVV10": 0.88, "HSE06-D3(BJ)": 1.88}, "dipole_e_Å": -1.01}, {"state": "the path's end", "is": "a minimum", "energy_eV": -6.14, "lengths_Å": {"F81–F82": 2.32, "Si49–F81": 3.28, "Ge41–F82": 4.46, "Si49–Ge41": 2.37}, "bonded_neighbours_Å": {"Ge41": "Si49 2.37, Si50 2.37, Si37 2.38, Si34 2.38", "Si49": "F73 1.60, Ge41 2.37, Ge48 2.39, Si52 2.41", "F81": "Si46 1.67", "F82": "Si51 1.70, Si46 1.88"}, "hirshfeld_charges_e": {"Ge41": -0.03, "Si49": 0.21, "F81": -0.2, "F82": -0.07}, "gap_eV": {"r²SCAN+rVV10": 1.46, "HSE06-D3(BJ)": 1.87}, "dipole_e_Å": -0.96, "other_bonds_since_the_reactants": "Si46–F81, Si46–F82 and Si51–F82 formed, and Si46–Si51 parted"}]}, "structures": {"about": "Positions in Å of the reacting groups and the atoms that hold them, with the vacuum along +z. The minima and saddles are r²SCAN+rVV10's. The slab is periodic in its plane, so two bonded atoms may be printed a cell apart.", "the path's start": "Si34 2.70 8.16 12.47; Si37 5.44 5.43 12.26; Ge41 4.12 6.74 13.80; Si46 1.31 9.58 13.75; Ge48 1.39 4.03 13.73; Si49 3.25 4.85 14.97; Si50 5.99 7.66 14.97; Si51 2.21 0.54 14.92; Si52 4.97 3.18 14.91; F73 2.87 5.08 16.51; F81 2.72 7.42 16.82; F82 2.75 8.83 16.77", "the path's end": "Si34 2.71 8.12 12.40; Si37 5.49 5.40 12.21; Ge41 4.17 6.72 13.67; Si46 1.30 8.98 14.09; Ge48 1.39 4.12 13.73; Si49 3.26 4.96 14.96; Si50 5.96 7.66 14.92; Si51 2.34 1.09 15.23; Si52 4.97 3.25 14.91; F73 2.91 5.33 16.47; F81 2.00 7.98 15.22; F82 2.00 10.30 15.22"}, "notes_on_the_results": {"doubts": ["By the path's end, Si46–Si51 parted too. The search didn't ask for that, and the energies include it."]}, "run_times": ["r²SCAN+rVV10 relaxation in VASP, with the learned potential PET-MAD choosing the steps (80 atoms): 573 s on 16 vCPUs (AMD EPYC).", "r²SCAN+rVV10 single point in VASP, after a rough start in RPBE, 15 runs (80 to 82 atoms): 243 to 2,334 s each on 32 vCPUs (AMD EPYC, Intel Xeon).", "search for the step's paths with the learned potential PET-MAD and D3(BJ), 2 runs (82 atoms): 515 to 4,536 s each on 16 vCPUs (AMD EPYC, Intel Xeon).", "starts for a second search with the learned potential PET-MAD and D3(BJ), 2 runs (82 atoms): 269 to 280 s each on 8 vCPUs (AMD EPYC).", "searches for saddles and their ends with a learned potential, and not DFT, 2 runs (82 atoms): 100 to 145 s each on one shared H100.", "r²SCAN+rVV10 relaxation in VASP, with the learned potential PET-MAD choosing the steps, 9 runs (80 to 82 atoms): 310 to 2,931 s each on 32 vCPUs (AMD EPYC, Intel Xeon).", "r²SCAN+rVV10 relaxation of a molecule in VASP, with the learned potential PET-MAD choosing the steps (2 atoms): 123 s on 8 vCPUs (AMD EPYC).", "r²SCAN+rVV10 single point of a molecule in VASP, after a rough start in RPBE (2 atoms): 95 s on 8 vCPUs (AMD EPYC).", "r²SCAN+rVV10 search for saddles and their ends in VASP, with the learned potential PET-MAD choosing the steps, 3 runs (82 atoms): 31,043 to 73,914 s each on 32 vCPUs (AMD EPYC).", "search for the lowest product with the learned potential PET-MAD and D3(BJ) (82 atoms): 129 s on 16 vCPUs (Intel Xeon).", "rev-vdW-DF2 single point of a molecule in VASP, after a rough start in RPBE (2 atoms): 82 s on 8 vCPUs (AMD EPYC).", "RPBE single point of a molecule in VASP, after a rough start in RPBE (2 atoms): 48 s on 8 vCPUs (AMD EPYC).", "HSE06-D3(BJ) single point of a molecule in VASP, after a rough start in RPBE (2 atoms): 30 s on 8 vCPUs (AMD EPYC).", "rev-vdW-DF2 single point in VASP, after a rough start in RPBE, 9 runs (80 to 82 atoms): 168 to 341 s each on 16 vCPUs (AMD EPYC, Intel Xeon).", "RPBE single point in VASP, after a rough start in RPBE, 9 runs (80 to 82 atoms): 136 to 313 s each on 16 vCPUs (AMD EPYC, Intel Xeon).", "HSE06-D3(BJ) single point in VASP, after a rough start in RPBE, 9 runs (80 to 82 atoms): 603 to 1,908 s each on 32 vCPUs (AMD EPYC, Intel Xeon).", "r²SCAN+rVV10 force constants by finite differences in VASP, 10 runs (80 to 82 atoms): 3,113 to 8,930 s each on 32 vCPUs (AMD EPYC, Intel Xeon).", "r²SCAN+rVV10 force constants by finite differences in VASP (2 atoms): 323 s on 8 vCPUs (AMD EPYC).", "search for open lines to the bond with the learned potential PET-MAD and D3(BJ) (82 atoms): 341 s on 16 vCPUs (AMD EPYC).", "search for an intact product with the learned potential PET-MAD and D3(BJ) (82 atoms): 256 s on 16 vCPUs (AMD EPYC)."]}